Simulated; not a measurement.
{"formula": "Pt2Ag5Au4", "space_group": "P2/m", "property": "Mössbauer parameters", "of": {"nucleus": "197Au"}, "method": {"name": "r²SCAN", "program": "dft", "known_error": "Those of linear gold(I) were 11 to 38% too small, and those of square-planar gold(III) up to 1.9 mm/s off, most of all where the measured one is near zero."}, "notes": ["Spin–orbit coupling is left out, which can move the gradients at and beside Pt and Au. In our tests it moved some heavy elements' by next to nothing, and Bi's in Bi₂Se₃ by over half."], "structure": {"cell": {"a": 7.35, "b": 2.82, "c": 9.272, "beta": 94.85}, "sites": [["Pt", "2m", 0.4323, 0, 0.363], ["Ag", "1a", 0, 0, 0], ["Ag", "2m", 0.0561, 0, 0.3086], ["Ag", "2m", 0.3142, 0, 0.8443], ["Au", "2n", 0.2264, 0.5, 0.5676], ["Au", "2n", 0.3165, 0.5, 0.1141]], "relaxed_in": "r²SCAN", "starting_structure": "a calculated one from the Alexandria database"}, "values": {"sites": {"Au1": {"isomer_shift_mm_per_s": null, "quadrupole_splitting_mm_per_s": 0.89, "Vzz_1e21_V_per_m2": 8.18, "asymmetry": 0.43, "Vzz_axis": "at 90° to its shortest bond (to Au)"}, "Au2": {"isomer_shift_mm_per_s": null, "quadrupole_splitting_mm_per_s": 1.86, "Vzz_1e21_V_per_m2": 17.3, "asymmetry": 0.29, "Vzz_axis": "at 86° to its shortest bond (to Pt)"}}}, "ground_state": {"method": "r²SCAN", "program": "dft", "energy_above_hull_meV_per_atom": 74, "magnetic_order": "none"}, "notes_on_the_results": {"notes": ["The parameters are for atoms at rest. Velocities are for the γ ray of 77.3 keV. The splitting has the sign of eQVzz, for the ground level's tabulated quadrupole moment Q of +547 mb (Stone, IAEA, INDC(NDS)-0833, 2021). A site's number counts its element's sites in the structure's order.", "At Au1 the isomer shift comes out as +0.10 mm/s.", "At Au2 the isomer shift comes out as +1.03 mm/s.", "By Löwdin's projections in the DFT code, Au1's d orbitals hold 9.77 electrons, and dxy + dx²−y² − (dxz + dyz)/2 − dz² is −0.03, with z along the axis of Vzz; Au2's d orbitals hold 9.75 electrons, and dxy + dx²−y² − (dxz + dyz)/2 − dz² is −0.06, with z along the axis of Vzz. These counts move charge from anions to cations, so they compare only between sites with like neighbours, and to about 0.03 electron. A positive imbalance makes Vzz more positive, but uneven p orbitals, which aren't counted, often outweigh it.", "The isomer shift is against a source in Pt, from the density at the nucleus by a straight line that is fitted to the measured shifts of 12 sites. It misses those by nearly a fifth of their range, so the shift isn't given as a value."]}, "run_times": {"this_property": ["r²SCAN single point with electric field gradients (11 atoms, 990 k-points): 2.2 min on 16 vCPUs (Intel Xeon).", "r²SCAN single point with electric field gradients on a coarser k-mesh as a check (11 atoms, 440 k-points): 1.9 min on 4 vCPUs (Intel Xeon).", "r²SCAN single point (11 atoms, 440 k-points): 12 s on 16 vCPUs (AMD EPYC).", "Together these used 45 vCPU-minutes."]}}